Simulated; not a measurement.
{"formula": "Sc2IrPtIn4", "space_group": "Amm2", "property": "Bader charges", "method": {"name": "r²SCAN, with Bader's analysis of the density", "program": "our DFT code", "known_error": "In our tests on over 100 crystals, our DFT code's and VASP's mean charges of an element differed by 0.01 e in the median, and by about 0.3 e at most, in perchlorates, where our DFT code's match a calculation with all the electrons."}, "notes": ["A Bader charge is not an oxidation state: in a salt it's usually smaller, and in an alloy it also counts how the atoms share the space.", "Our own script averages the atoms' charges, and gives any maximum of the density on a bond between two like atoms of a non-metal or metalloid to those atoms.", "Electrons between the atoms, as in an electride, count as an atom's unless the density has a maximum there.", "The values leave out spin–orbit coupling."], "caution": "The crystal's structure or ground state is in some doubt; see the notes after the results.", "values": {"mean_charges_e": {"Sc": 1.59, "Ir": -1.76, "Pt": -1.74, "In": 0.08}, "mean_basin_volumes_Å3": {"Sc": 12.3, "Ir": 25.8, "Pt": 26.0, "In": 22.0}}, "structure": {"cell": {"a": 8.518, "b": 3.775, "c": 10.22}, "sites": [["Sc", "2a", 0, 0, 0], ["Sc", "2b", 0.5, 0, 0.1347], ["Ir", "2a", 0, 0, 0.3117], ["Pt", "2b", 0.5, 0, 0.8334], ["In", "4c", 0.2026, 0, 0.7098], ["In", "4c", 0.2939, 0, 0.4348]], "relaxed_in": "r²SCAN", "starting_structure": "a calculated one from the Open Quantum Materials Database"}, "ground_state": {"method": "r²SCAN", "program": "our DFT code", "energy_above_hull_meV_per_atom": 38, "magnetic_order": "none"}, "notes_on_the_results": {"notes": ["The remaining notes are on the crystal's structure and ground state.", "The crystal's relaxation moved far from the starting structure."]}, "run_times": {"this_property": ["Our DFT code, r²SCAN single point with Bader charges (8 atoms, 600 k-points): 37 s on 4 vCPUs (AMD EPYC)."]}}